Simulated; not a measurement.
{"formula": "Cu2ZnGeS4", "space_group": "I-42m", "property": "band gap", "method": {"name": "HSE06, without phonons or spin–orbit coupling, but for the values that name the coupling", "program": "dft", "known_error": "In our tests on 80 compounds of Cu or Ag, HSE06 missed the measured gap by 0.35 eV on average, and was usually too narrow."}, "values": {"band_gap_eV": 1.64, "gap_type": "direct", "valence_top_at": "Γ", "conduction_bottom_at": "Γ", "least_direct_gap_eV": 1.64, "band_gap_with_spin_orbit_eV": 1.62}, "measured": ["Measured: band gap 2.25 eV (stannite, 300 K, direct)."], "structure": {"cell": {"a": 5.28, "c": 10.626}, "sites": [["Cu", "4d", 0, 0.5, 0.25], ["Zn", "2a", 0, 0, 0], ["Ge", "2b", 0, 0, 0.5], ["S", "8i", 0.2422, 0.2422, 0.373]], "relaxed_in": "r²SCAN", "starting_structure": "a calculated one from the Materials Project"}, "ground_state": {"method": "r²SCAN", "program": "dft", "energy_above_hull_meV_per_atom": 0, "band_gap_eV": 0.78, "magnetic_order": "none"}, "notes_on_the_results": {"notes": ["The gap with spin–orbit coupling is HSE06's, less the 0.02 eV that the coupling takes from the gap in r²SCAN on this structure."]}, "run_times": {"this_property": ["HSE06 single point with band energies (8 atoms, 5×5×5 k-mesh, bands at 1 k-point): 34 s on 16 vCPUs (AMD EPYC).", "r²SCAN+SOC single point with band energies (8 atoms, 5×5×5 k-mesh, with a search for the band edges): 23 s on 16 vCPUs (AMD EPYC).", "Together these used 15 vCPU-minutes.", "Of these, the runs added for a study of the band edges with spin–orbit coupling used 6.1 vCPU-minutes."]}}